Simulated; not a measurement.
{"formula": "SrCu4As2", "space_group": "R-3m", "property": "plasma frequency and Fermi velocity", "method": {"name": "r²SCAN", "program": "The DFT code and BoltzTraP2 26.3.1", "known_error": "In our tests on 28 metals, its plasma frequencies missed the measured ones by 13% in the median and were mostly too high, most of all in the magnets Fe and FeSn, at 1.7 and 2.6 times the measured."}, "notes": ["BoltzTraP2 interpolated the bands from 213 irreducible k-points. The sums over the Fermi surface are at 300 K, without spin–orbit coupling. The plasma frequency is Drude's, unscreened. All electrons are taken to have one mean free path λ, which isn't calculated. Correlations that make electrons heavier are left out."], "values": {"plasma_frequency_eV": 2.85, "rms_fermi_velocity_1e5_m_per_s": 5.02, "resistivity_times_mean_free_path_1e-16_ohm_m2": 32.6, "lowest_plasma_frequency_eV": 2.64, "highest_plasma_frequency_eV": 2.96, "resistivity_times_mean_free_path_along_best_axis_1e-16_ohm_m2": 30.2, "resistivity_times_mean_free_path_along_worst_axis_1e-16_ohm_m2": 38.6}, "structure": {"cell": {"a": 4.159, "c": 23.598}, "sites": [["Sr", "3a", 0, 0, 0], ["Cu", "6c", 0, 0, 0.1447], ["Cu", "6c", 0, 0, 0.4412], ["As", "6c", 0, 0, 0.2476]], "relaxed_in": "r²SCAN", "starting_structure": "a measured one from the Crystallography Open Database"}, "ground_state": {"method": "r²SCAN", "program": "dft", "energy_above_hull_meV_per_atom": 28, "magnetic_order": "none"}, "notes_on_the_results": {"notes": ["The plasma frequency is 2.96 eV in the ab plane and 2.64 along c, with a root mean square of 2.85.", "The resistivity times λ is 30.2 × 10⁻¹⁶ Ω m² in the ab plane and 38.6 along c, with a harmonic mean of 32.6."]}, "run_times": {"this_property": ["r²SCAN single point with band energies, 2 runs (7 atoms, 400 k-points): 16 s (bands at 80 k-points) and 27 s (bands at 213 k-points) on 4 vCPUs (AMD EPYC).", "r²SCAN single point with band energies (7 atoms, 400 k-points, bands at 320 k-points): 13 s on 16 vCPUs (AMD EPYC).", "BoltzTraP2, band interpolation and Boltzmann transport, 2 runs (7 atoms, 5 bands): 5 s (80 irreducible k-points) and 8 s (213 irreducible k-points) on 4 vCPUs (AMD EPYC).", "Together these used 7.2 vCPU-minutes."]}}